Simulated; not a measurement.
{"formula": "Hf3FeAl12", "space_group": "P4/mmm", "property": "plasma frequency and Fermi velocity", "method": {"name": "r²SCAN", "program": "The DFT code and BoltzTraP2 26.3.1", "known_error": "In our tests on 28 metals, its plasma frequencies missed the measured ones by 13% in the median and were mostly too high, most of all in the magnets Fe and FeSn, at 1.7 and 2.6 times the measured."}, "notes": ["BoltzTraP2 interpolated the bands from 1277 irreducible k-points. The sums over the Fermi surface are at 300 K, without spin–orbit coupling, averaged over magnetic domains. The plasma frequency is Drude's, unscreened. All electrons are taken to have one mean free path λ, which isn't calculated. Correlations that make electrons heavier are left out.", "These are the figures of the magnetic order that is given, and can change much with that order.", "The remaining notes are on the crystal's structure and ground state.", "r²SCAN puts the magnetic metals Cr, Fe and Co too low in energy beside many of their compounds, so one that has been made can seem unstable, most of all where that element is among its competing phases.", "A non-collinear magnetic order, of which none was calculated, may be lower.", "r²SCAN can give a metal moments that are too large, or that the real one lacks, and can choose the wrong order."], "values": {"plasma_frequency_eV": 3.52, "rms_fermi_velocity_1e5_m_per_s": 4.98, "resistivity_times_mean_free_path_1e-16_ohm_m2": 21.6, "lowest_plasma_frequency_eV": 2.85, "highest_plasma_frequency_eV": 3.81, "resistivity_times_mean_free_path_along_best_axis_1e-16_ohm_m2": 19.1, "resistivity_times_mean_free_path_along_worst_axis_1e-16_ohm_m2": 29.3}, "structure": {"cell": {"a": 4.028, "c": 15.836}, "sites": [["Hf", "1a", 0, 0, 0], ["Hf", "2g", 0, 0, 0.258], ["Fe", "1b", 0, 0, 0.5], ["Al", "1c", 0.5, 0.5, 0], ["Al", "1d", 0.5, 0.5, 0.5], ["Al", "2h", 0.5, 0.5, 0.2601], ["Al", "4i", 0, 0.5, 0.1295], ["Al", "4i", 0, 0.5, 0.3914]], "relaxed_in": "r²SCAN", "starting_structure": "a calculated one from the Alexandria database"}, "ground_state": {"method": "r²SCAN", "program": "dft", "energy_above_hull_meV_per_atom": 63, "magnetic_order": "antiferromagnetic"}, "notes_on_the_results": {"notes": ["The plasma frequency is 3.81 eV in the ab plane and 2.85 along c, with a root mean square of 3.52. On their own k-mesh, these sums have 0.31 states per eV and atom at the Fermi level.", "The resistivity times λ is 19.1 × 10⁻¹⁶ Ω m² in the ab plane and 29.3 along c, with a harmonic mean of 21.6."]}, "run_times": {"this_property": ["r²SCAN single point with band energies, 12 runs (32 atoms, 200 k-points, spin-polarised): from 56 s (bands at 38 k-points) to 4.5 min (bands at 320 k-points) on 16 vCPUs, summing to 30 min.", "BoltzTraP2, band interpolation and Boltzmann transport, 5 runs (32 atoms): from 3 s (26 bands, 38 irreducible k-points) to 14 s (28 bands, 1,277 irreducible k-points) on 4 vCPUs, summing to 31 s.", "Together these used 8.1 vCPU-hours."]}}